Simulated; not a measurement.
{"material": "amorphous SiO₂/largely crystalline HfO₂ with an oxide layer of 50% C and 50% Ca", "family": "dipole layers between amorphous silica and largely crystalline hafnia", "design": {"dopant": "C", "codopant": "Ca", "share": 50}, "added_cations_1e14_per_cm2": {"C": 3.63, "Ca": 3.63}, "method": "Learned potentials made this structure. NEP89 quenched the two films, and PET-MAD relaxed them, and then, with every mass set to 25 u, melted the middle of the stack at 5000 K, held it at 3200 K for 4.5 ps, cooled it to 1400 K in 9 ps and then to 100 K, and relaxed it. r²SCAN at 500 eV (PAW, Γ point, dipole correction) then relaxed it for up to 12 steps, towards 0.12 eV/Å. Atoms tagged 0 stayed where the potentials put them, and those tagged 2 moved as one body. The undoped stacks' and crystalline oxides' values were calculated beforehand in the DFT code, with the same PAW files. A threshold shift is the vacuum step of a blank, which is the same stack with a layer of HfO₂, less this stack's. In trials with C alone, no chain of bonds joined the silica to the hafnia in 12 of 16 cells. The shift of such a cell is that of two separate faces with the oxide between them, and not of a bonded gate stack. About half of the carbon was free CO₂.", "check_against_measurements": "This method missed its check: for six elements, differences between mean shifts were 0.32 V off, where 0.25 was allowed and predicting no change gives 0.44. That supports a large change's direction, and not its size. The other quantities are unchecked. No measured shift was compared for C. No measured shift was compared for Ca.", "limits": "There is no silicon channel, gate metal or fixed charge, and the layer was put at the interface by hand. The potentials have no explicit long-range electrostatics. PET-MAD's energies favour large dipoles more than r²SCAN's do, so it probably exaggerates differences between layers. The slab's free faces can set its gap. The melt's height is fixed by an assumed volume for each oxide, which the added thickness mostly repeats.", "note": "This is one small glass. Its step scatters from glass to glass by 0.6 to 1.2 V, depending on the layer, so only the mean of many is a prediction. A state's shares are as the DFT code divides it among the atoms, and another division would give other shares.", "zero_of_the_shifts": "The blank only adds HfO₂ to HfO₂, which should shift nothing, yet its vacuum step lies 0.26 ± 0.05 V from that of the stack with no layer, for an unknown cause. So the zero of these shifts is unsure by about that much, and those from the blank were mostly more negative than the measured ones.", "threshold_shift_of_all_cells_V": {"mean": -0.777, "standard_error": 0.092, "cells": 124, "mean_from_the_stack_with_no_layer": -0.517}, "r2SCAN": {"vacuum_step_hafnia_less_silica_eV": -1.688, "slab_gap_eV": 3.627, "highest_filled_state_shares": {"Si": 0.04, "O": 0.94, "Hf": 0.0, "C": 0.0, "Ca": 0.02}, "lowest_empty_state_shares": {"Si": 0.0, "O": 0.4, "Hf": 0.6, "C": 0.0, "Ca": 0.0}, "threshold_shift_V": -0.714, "largest_force_left_eV_per_angstrom": 1.151, "dopants": {"C": {"effective_coordination_number": 2.43, "oxygen_bond_angstrom": 1.218, "share_of_its_oxygens_on_Si": 0.0, "share_of_its_oxygens_on_Hf": 0.4}, "Ca": {"effective_coordination_number": 5.44, "oxygen_bond_angstrom": 2.41, "share_of_its_oxygens_on_Si": 0.35, "share_of_its_oxygens_on_Hf": 0.4}}, "Si_O_Si_bridges": 46, "oxygens_on_one_Si": 4, "O_O_bonds": 0}, "structure_from_the_learned_potentials": {"cell_angstrom": [10.5, 10.5, 29.0], "elements": "Si O O O O O Si Si Si O O Si O O O O Si O Si O O Si Si O O O Si O O Si O O Si Si O Si O Si O O Si Si Si O O O O O Si O O O O O O O O O Si O O O Si O Si O Si O O O Si O Hf Hf Hf O O O O O O O O O O O O Hf Hf Hf O O Hf Hf Hf O Hf Hf O Hf Hf O O O O O Hf O O O Hf Hf O Hf O O O Hf O Hf O O O O O O O O Hf O O O O O O Hf Hf Hf O Hf O O O O C O O O O O O C Ca O O Ca Ca O O C O C O Ca", "tags": "11100010111010010101100000010100011110001100100101010010101101101001010122221122211221111112112221212121112211112111221221111222221221212221112211111111111111111111", "positions_angstrom": [[9.971, 6.11, 10.617], [9.047, 5.224, 9.639], [4.074, 10.169, 9.838], [1.648, 9.165, 5.402], [3.771, 7.743, 5.024], [7.476, 1.032, 5.665], [3.69, 4.111, 12.21], [8.667, 5.42, 8.078], [9.134, 5.609, 13.318], [1.721, 7.9, 13.869], [6.409, 4.087, 10.549], [5.131, 8.196, 5.811], [10.46, 9.305, 12.435], [7.151, 5.95, 7.958], [3.136, 3.356, 6.967], [6.386, 6.81, 11.244], [9.757, 3.975, 6.056], [10.169, 5.345, 12.053], [4.71, 3.02, 6.94], [4.147, 2.967, 11.083], [2.113, 4.428, 9.046], [0.182, 9.459, 6.018], [2.316, 7.725, 5.72], [6.136, 0.165, 7.687], [9.752, 8.157, 5.681], [8.655, 4.036, 7.244], [6.038, 0.501, 6.128], [2.37, 8.351, 11.286], [9.465, 2.635, 5.251], [2.329, 5.747, 9.989], [4.958, 1.707, 6.001], [1.26, 6.576, 5.301], [10.224, 6.617, 5.866], [3.548, 9.515, 11.27], [2.834, 3.723, 13.472], [5.438, 2.824, 10.078], [9.755, 4.967, 14.634], [5.891, 5.716, 6.969], [1.317, 1.88, 8.269], [0.708, 3.971, 6.773], [5.682, 10.478, 9.286], [6.404, 5.242, 11.749], [0.189, 0.71, 8.428], [9.818, 6.382, 7.437], [7.64, 9.029, 12.205], [0.458, 9.828, 7.594], [9.933, 0.17, 5.302], [6.084, 1.31, 10.186], [9.016, 1.282, 6.018], [2.776, 5.234, 11.435], [6.062, 6.858, 5.795], [0.035, 0.548, 9.999], [9.345, 1.273, 7.639], [4.539, 5.926, 7.861], [3.387, 6.954, 9.638], [2.402, 7.455, 7.331], [9.243, 7.53, 10.88], [9.585, 5.311, 5.128], [1.587, 8.88, 12.634], [5.082, 4.911, 12.621], [4.741, 8.423, 7.382], [4.938, 8.969, 11.961], [9.117, 8.336, 12.274], [5.104, 2.772, 8.484], [6.36, 8.45, 11.322], [5.697, 9.625, 5.305], [1.774, 3.389, 7.838], [0.89, 6.444, 10.0], [5.662, 4.224, 6.37], [7.678, 5.082, 12.767], [3.788, 7.325, 8.137], [6.463, 9.16, 9.854], [4.404, 4.534, 23.536], [7.904, 9.787, 23.554], [6.153, 1.87, 22.439], [7.904, 0.755, 22.162], [2.688, 9.923, 20.171], [8.527, 1.629, 12.115], [6.155, 8.493, 23.923], [4.405, 3.282, 21.951], [7.907, 8.536, 21.969], [4.566, 4.851, 18.203], [4.372, 1.938, 18.423], [6.151, 5.682, 23.969], [6.15, 0.436, 23.975], [0.224, 4.577, 17.97], [6.222, 2.141, 20.238], [2.834, 6.137, 18.249], [4.353, 8.687, 19.857], [6.185, 6.096, 18.711], [6.142, 7.398, 20.32], [4.404, 0.754, 22.154], [9.592, 6.089, 18.736], [0.795, 3.544, 19.748], [4.403, 9.789, 23.551], [0.903, 0.756, 22.155], [0.903, 4.536, 23.541], [7.9, 3.518, 19.835], [4.406, 8.534, 21.968], [6.34, 0.938, 18.516], [7.902, 4.534, 23.54], [7.989, 10.197, 18.304], [2.653, 0.439, 23.972], [6.024, 9.907, 19.817], [3.843, 9.866, 17.94], [2.686, 7.366, 20.22], [2.655, 7.124, 22.448], [9.65, 3.242, 23.915], [9.623, 2.118, 20.215], [0.546, 10.322, 15.214], [4.378, 3.5, 19.766], [0.927, 8.676, 19.833], [9.656, 8.495, 23.925], [7.914, 8.802, 19.823], [9.597, 4.714, 20.23], [6.138, 6.047, 16.116], [7.904, 6.01, 22.156], [9.653, 1.873, 22.443], [5.596, 0.062, 16.749], [9.655, 7.126, 22.45], [2.655, 5.683, 23.969], [10.266, 1.758, 14.405], [9.716, 9.868, 20.064], [9.657, 7.401, 20.332], [2.641, 2.184, 20.343], [2.655, 3.243, 23.907], [0.899, 3.282, 21.957], [9.655, 0.438, 23.976], [2.654, 1.872, 22.438], [7.903, 3.283, 21.954], [7.911, 7.377, 18.396], [9.653, 5.683, 23.969], [0.905, 6.007, 22.155], [0.844, 7.256, 18.353], [0.904, 8.533, 21.968], [9.731, 0.776, 18.569], [0.904, 9.789, 23.55], [6.154, 7.125, 22.448], [6.152, 3.241, 23.908], [2.578, 0.876, 18.796], [6.162, 4.661, 20.13], [7.893, 4.895, 18.208], [4.405, 6.008, 22.151], [2.654, 8.495, 23.921], [6.494, 4.995, 15.78], [2.43, 6.302, 16.369], [9.085, 7.251, 13.488], [0.979, 10.046, 18.231], [7.949, 2.222, 18.222], [9.74, 1.161, 16.46], [6.876, 3.948, 15.477], [7.676, 1.614, 12.909], [0.44, 1.183, 12.018], [6.831, 1.62, 13.692], [2.529, 4.599, 19.631], [1.756, 8.588, 16.071], [1.746, 5.525, 14.333], [0.973, 2.065, 18.366], [4.513, 7.363, 18.322], [4.449, 10.005, 16.724], [2.515, 10.344, 12.399], [10.384, 0.882, 15.33], [3.832, 9.623, 15.734], [9.414, 3.47, 16.316]]}, "structure_after_r2SCAN": {"cell_angstrom": [10.5, 10.5, 29.0], "elements": "Si O O O O O Si Si Si O O Si O O O O Si O Si O O Si Si O O O Si O O Si O O Si Si O Si O Si O O Si Si Si O O O O O Si O O O O O O O O O Si O O O Si O Si O Si O O O Si O Hf Hf Hf O O O O O O O O O O O O Hf Hf Hf O O Hf Hf Hf O Hf Hf O Hf Hf O O O O O Hf O O O Hf Hf O Hf O O O Hf O Hf O O O O O O O O Hf O O O O O O Hf Hf Hf O Hf O O O O C O O O O O O C Ca O O Ca Ca O O C O C O Ca", "tags": "11100010111010010101100000010100011110001100100101010010101101101001010122221122211221111112112221212121112211112111221221111222221221212221112211111111111111111111", "positions_angstrom": [[9.888, 6.079, 10.599], [9.034, 5.136, 9.622], [3.999, 10.197, 9.702], [1.648, 9.165, 5.402], [3.771, 7.743, 5.024], [7.476, 1.032, 5.665], [3.541, 3.913, 12.052], [8.667, 5.42, 8.078], [8.932, 5.634, 13.273], [1.477, 7.787, 13.392], [6.333, 3.988, 10.576], [5.131, 8.196, 5.811], [10.209, 9.331, 12.257], [7.151, 5.95, 7.958], [3.136, 3.356, 6.967], [6.132, 6.687, 11.242], [9.757, 3.975, 6.056], [10.028, 5.333, 12.053], [4.71, 3.02, 6.94], [4.036, 2.841, 10.914], [2.092, 4.421, 9.058], [0.182, 9.459, 6.018], [2.316, 7.725, 5.72], [6.136, 0.165, 7.687], [9.752, 8.157, 5.681], [8.655, 4.036, 7.244], [6.038, 0.501, 6.128], [2.089, 8.514, 10.902], [9.465, 2.635, 5.251], [2.294, 5.755, 9.977], [4.958, 1.707, 6.001], [1.26, 6.576, 5.301], [10.224, 6.617, 5.866], [3.371, 9.514, 11.077], [2.436, 3.324, 13.016], [5.418, 2.722, 10.048], [9.544, 4.949, 14.559], [5.891, 5.716, 6.969], [1.317, 1.88, 8.269], [0.708, 3.971, 6.773], [5.627, 10.413, 9.24], [6.212, 5.135, 11.761], [0.189, 0.71, 8.428], [9.818, 6.382, 7.437], [7.408, 8.935, 12.104], [0.458, 9.828, 7.594], [9.933, 0.17, 5.302], [6.065, 1.218, 10.166], [9.016, 1.282, 6.018], [2.758, 5.231, 11.426], [6.062, 6.858, 5.795], [0.113, 0.562, 10.001], [9.345, 1.273, 7.639], [4.539, 5.926, 7.861], [3.37, 6.943, 9.638], [2.402, 7.455, 7.331], [9.083, 7.458, 10.805], [9.585, 5.311, 5.128], [1.33, 8.93, 12.306], [4.916, 4.638, 12.632], [4.741, 8.423, 7.382], [4.689, 8.859, 11.796], [8.916, 8.328, 12.167], [5.104, 2.772, 8.484], [6.135, 8.337, 11.25], [5.697, 9.625, 5.305], [1.774, 3.389, 7.838], [0.836, 6.398, 10.048], [5.662, 4.224, 6.37], [7.496, 5.048, 12.761], [3.788, 7.325, 8.137], [6.306, 9.024, 9.772], [4.28, 4.189, 22.779], [7.78, 9.441, 22.797], [6.03, 1.524, 21.682], [7.78, 0.409, 21.405], [2.575, 9.58, 19.394], [8.882, 2.143, 11.548], [6.031, 8.147, 23.166], [4.281, 2.936, 21.194], [7.784, 8.19, 21.212], [4.434, 4.475, 17.457], [4.26, 1.563, 17.666], [6.028, 5.336, 23.212], [6.026, 0.09, 23.218], [0.227, 4.267, 17.294], [6.1, 1.787, 19.482], [2.711, 5.769, 17.556], [4.224, 8.339, 19.103], [6.07, 5.743, 17.94], [6.028, 7.052, 19.56], [4.28, 0.408, 21.397], [9.492, 5.747, 17.97], [0.697, 3.193, 19.019], [4.279, 9.443, 22.794], [0.779, 0.41, 21.398], [0.78, 4.19, 22.784], [7.789, 3.176, 19.095], [4.282, 8.188, 21.211], [6.225, 0.591, 17.759], [7.778, 4.188, 22.783], [7.867, 9.841, 17.584], [2.53, 0.093, 23.215], [5.869, 9.558, 19.034], [3.635, 9.475, 17.095], [2.555, 7.018, 19.467], [2.531, 6.779, 21.691], [9.526, 2.897, 23.158], [9.508, 1.773, 19.485], [0.858, 10.344, 14.661], [4.27, 3.131, 19.013], [0.794, 8.335, 19.097], [9.533, 8.149, 23.168], [7.773, 8.433, 19.068], [9.485, 4.37, 19.473], [6.041, 5.616, 15.448], [7.78, 5.664, 21.399], [9.529, 1.527, 21.686], [5.494, -0.348, 16.037], [9.531, 6.78, 21.692], [2.532, 5.337, 23.212], [10.378, 1.754, 14.005], [9.578, 9.508, 19.353], [9.529, 7.044, 19.568], [2.52, 1.815, 19.575], [2.531, 2.897, 23.15], [0.775, 2.937, 21.2], [9.531, 0.092, 23.219], [2.53, 1.526, 21.681], [7.779, 2.937, 21.197], [7.784, 7.022, 17.638], [9.53, 5.337, 23.212], [0.781, 5.662, 21.398], [0.723, 6.945, 17.606], [0.78, 8.187, 21.21], [9.6, 0.405, 17.871], [0.78, 9.444, 22.793], [6.03, 6.779, 21.691], [6.029, 2.895, 23.151], [2.454, 0.531, 18.012], [6.049, 4.313, 19.366], [7.812, 4.525, 17.462], [4.281, 5.662, 21.394], [2.53, 8.149, 23.164], [6.281, 4.495, 15.22], [2.347, 6.036, 15.694], [8.895, 7.261, 13.407], [0.831, 9.696, 17.515], [7.848, 1.87, 17.487], [9.589, 0.713, 15.762], [6.548, 3.378, 15.056], [7.997, 1.898, 12.248], [0.894, 1.575, 11.855], [7.116, 1.683, 12.95], [2.442, 4.241, 18.964], [1.701, 8.346, 15.567], [1.5, 5.415, 13.756], [0.834, 1.718, 17.61], [4.393, 6.999, 17.59], [4.365, 9.566, 15.932], [2.405, 10.318, 12.239], [10.482, 0.737, 14.792], [3.861, 9.095, 14.923], [9.286, 3.102, 15.789]]}, "run_times": ["melt and quench of 2 cells with the learned potential PET-MAD, 64 runs (164 atoms): 2,156 to 4,932 s each on 4 vCPUs (AMD EPYC, Intel Xeon).", "r²SCAN relaxation, 125 runs (164 atoms): 141 to 1,114 s each on 16 vCPUs (AMD EPYC, Intel Xeon).", "HSE06 single point, 4 runs (164 atoms): 451 to 696 s each on 16 vCPUs (AMD EPYC)."]}